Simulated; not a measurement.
{"formula": "TiTaNi", "space_group": "Fmmm", "property": "Bader charges", "method": {"name": "r²SCAN, with Bader's analysis of the density", "program": "our DFT code", "known_error": "In our tests on over 100 crystals, our DFT code's and VASP's mean charges of an element differed by 0.01 e in the median, and by about 0.3 e at most, in perchlorates, where our DFT code's match a calculation with all the electrons."}, "notes": ["A Bader charge is not an oxidation state: in a salt it's usually smaller, and in an alloy it also counts how the atoms share the space.", "Our own script averages the atoms' charges, and gives any maximum of the density on a bond between two like atoms of a non-metal or metalloid to those atoms.", "Electrons between the atoms, as in an electride, count as an atom's unless the density has a maximum there.", "The values leave out spin–orbit coupling."], "caution": "The crystal's structure or ground state is in some doubt; see the notes after the results.", "structure": {"cell": {"a": 4.864, "b": 8.408, "c": 8.821}, "sites": [["Ti", "8i", 0, 0, 0.1571], ["Ta", "8h", 0, 0.3393, 0], ["Ni", "8f", 0.25, 0.25, 0.25]], "relaxed_in": "r²SCAN", "starting_structure": "a calculated one from the Alexandria database"}, "values": {"mean_charges_e": {"Ti": 1.2, "Ta": 0.15, "Ni": -1.35}, "mean_basin_volumes_Å3": {"Ti": 11.0, "Ta": 18.6, "Ni": 15.4}}, "ground_state": {"method": "r²SCAN", "program": "our DFT code", "energy_above_hull_meV_per_atom": 7, "magnetic_order": "ferromagnetic", "kind_of_order_is_decided_in_this_method": false}, "notes_on_the_results": {"notes": ["The remaining notes are on the crystal's structure and ground state.", "DFT often gives a metal weak moments that the real one lacks, so this one's may not be real."]}, "run_times": {"this_property": ["Our DFT code, r²SCAN single point with Bader charges (6 atoms, 10×10×10 k-mesh, spin-polarised): 1.8 min on 4 vCPUs (AMD EPYC)."]}}